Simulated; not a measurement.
{"formula": "(NH4)2C4O4", "space_group": "C2/m", "property": "relaxed structure and formation energy", "method": {"name": "r²SCAN+rVV10", "program": "dft", "known_error": "On molecular and organic crystals with hydrogen in our tests, none with a Hubbard U, it put 14 formation energies 0.1 eV per atom below their measured enthalpies, and made volumes 5% too small, on average. Its competing phases and elements may have used any of our builds. Put on one zero, their energies agreed within 0.13 meV per atom in nine of ten, but about one magnetic run in fifty ended in another state."}, "notes": ["A learned potential took the relaxation's first steps, and DFT finished it. No distortion of lower symmetry was looked for, except any that an order of spins or orbitals brings, so the crystal may be unstable against one.", "The hull is built from a list of measured and predicted phases of these elements, in the same method. Most of those were relaxed by a learned potential and then loosely by DFT, which in a few left the potential's cell as it was.", "The formation energy leaves out zero-point energy, which matters with so much hydrogen, and in our tests those of compounds rich in N–H bonds lay 0.06 to 0.19 eV per atom below their measured enthalpies.", "The cohesive energy is relative to free atoms, and not to free molecules.", "A label such as C1 counts that element's sites, in the structure's order.", "The formation energy is relative to graphite, H₂ molecules, O₂ molecules and N₂ molecules.", "Our list of phases has no other structure of this formula, so none was compared.", "In a crystal of molecules, the gap in r²SCAN+rVV10 was typically 35 to 45% narrower than by G₀W₀ in our tests."], "structure": {"cell": {"a": 8.171, "b": 10.427, "c": 4.051, "beta": 109.95}, "sites": [["C", "4i", 0.0658, 0, 0.4633], ["C", "4i", 0.2229, 0, 0.366], ["H", "8j", 0.0558, 0.3393, 0.8568], ["H", "8j", 0.0974, 0.2266, 0.165], ["O", "8j", 0.218, 0.392, 0.6717], ["N", "4g", 0, 0.2831, 0]], "relaxed_in": "r²SCAN+rVV10", "before_relaxation": {"source": "a measured one from the Crystallography Open Database", "space_group": "C2/m", "cell": {"a": 8.205, "b": 10.506, "c": 4.146, "beta": 109.58}, "sites": [["C", "4i", 0.0646, 0, 0.4625], ["C", "4i", 0.2219, 0, 0.3614], ["H", "8j", 0.049, 0.3348, 0.871], ["H", "8j", 0.0821, 0.2354, 0.146], ["O", "8j", 0.2202, 0.3927, 0.677], ["N", "4g", 0, 0.2859, 0]]}}, "values": {"formation_energy_eV_per_atom": -0.578, "energy_above_hull_meV_per_atom": 181, "cohesive_energy_eV_per_atom": 4.5, "band_gap_eV": 3.16, "gap_is_direct": false, "least_direct_gap_eV": 3.28, "density_g_per_cm3": 1.52, "volume_Å3_per_atom": 9.01, "magnetic_order": "none", "dimensions_of_bonding": 0, "is_polar": false, "nearest_neighbours_Å": {"H–N": 1.03, "C–C": 1.21, "C–O": 1.26}, "neighbours": {"C1": "2 C at 1.21 and 1.47 Å (179° apart)", "C2": "2 O at 1.26 Å (128° apart) and 1 C at 1.47 Å", "H1": "1 N at 1.03 Å, facing 1 O at 1.82 Å (N–H···O 158°)", "H2": "1 N at 1.03 Å, facing 1 O at 1.89 Å (N–H···O 162°)", "O": "1 C at 1.26 Å", "N": "4 H at 1.03 Å"}, "lowest_mixture_of_other_formulas": [{"formula": "NH4HCO3", "space_group": "Pccn", "share_of_atoms": 0.556, "formation_energy_eV_per_atom": -0.965, "structure_is_from": "the Materials Project"}, {"formula": "NH4CH2O2N", "space_group": "Ibam", "share_of_atoms": 0.306, "formation_energy_eV_per_atom": -0.731, "structure_is_from": "the Materials Project"}, {"formula": "C", "share_of_atoms": 0.139}], "energy_above_that_mixture_meV_per_atom": 181}, "measured": ["Measured at an unlisted temperature: a = 8.205 Å, b = 10.506 Å, c = 4.146 Å and β = 109.58° (Stein et al., Solid State Sciences 8, 353, 2006; COD 1528892). The relaxed volume is 3.6% smaller. In the measured cell, the relaxed fractional coordinates put every atom but H within 0.03 Å of its measured place, and every H within 0.16 Å. A measured place of H is often rough, above all where it was found with X-rays, which hardly see H and put it too near the atom that it is bonded to.", "Measured: volume 9.35 Å³/atom (diffraction)."], "notes_on_the_results": {"notes": ["The strongest bonds, judged by their lengths, form separate C₄O₄ and NH₄ groups, and the shortest contact between those is H–O at 1.82 Å. Between atoms other than H it is O–N at 2.80 Å.", "No moments survive from a start with parallel spins.", "The band gap is indirect, from a point near k = (0.6, 0, −0.45) to Γ. The least direct gap lies at Γ. Here k is in the reciprocal axes of the conventional cell."]}, "run_times": {"relaxation_and_ground_state": ["r²SCAN+rVV10 single point (18 atoms, 75 k-points, spin-polarised): 7 s on 4 vCPUs (AMD EPYC 9R45).", "r²SCAN+rVV10 relaxation, 2 runs (18 atoms): 11 s (75 k-points, 11 steps) and 12 s (240 k-points, 2 steps) on 16 vCPUs (Intel Xeon).", "r²SCAN+rVV10 single point with band energies, 2 runs (18 atoms, 75 k-points): 6 s (bands at 24 k-points) and 16 s (bands at 105 k-points) on 4 vCPUs.", "Together these used 8.1 vCPU-minutes."]}}